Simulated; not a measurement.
{"formula": "BiCu3S3", "space_group": "P2_12_12_1", "property": "the optical frequencies, with the atoms that move in each", "method": {"name": "lattice dynamics at Γ, starting from the crystal as relaxed in vdW-DF-cx", "program": "VASP 6.6.1", "run_in": "vdW-DF-cx", "as_run": ["VASP calculated the vibrations at Γ from displacements in vdW-DF-cx, for the relaxed crystal."], "in_general": "The harmonic frequencies at the zone centre of the primitive cell are calculated in the ground state's own method and magnetic order, for a metal or an insulator. They leave out the longitudinal shift, anharmonicity and the rest of the zone, so they can't show that a crystal is stable. Against 15 or more crystals' measurements, r²SCAN's and HSE06's highest frequency was typically 2 or 3% off, more if soft. Our DFT code gives the force constants, or VASP the forces on displaced atoms, from which our own scripts take them. The scripts impose the crystal's symmetry and the acoustic sum rule, and find the modes."}, "notes": ["VASP calculated the vibrations at Γ from displacements in vdW-DF-cx, for the relaxed crystal."], "values": {"lowest_optical_vibration_at_Γ_in_cm⁻¹": 27, "highest_vibration_at_Γ_without_the_longitudinal_shift_in_cm⁻¹": 353}, "structure": {"cell": {"a": 6.302, "b": 7.478, "c": 10.533}, "sites": [["Bi", "4a", 0.1053, 0.1518, 0.2611], ["Cu", "4a", -0.0097, 0.5564, 0.5505], ["Cu", "4a", 0.0086, 0.2126, 0.6067], ["Cu", "4a", 0.108, 0.3878, 0.922], ["S", "4a", 0.1189, 0.8141, 0.4259], ["S", "4a", 0.1325, 0.8291, 0.0731], ["S", "4a", 0.1529, 0.5439, 0.7416]], "relaxed_in": "vdW-DF-cx", "starting_structure": "a measured one from the Crystallography Open Database"}, "notes_on_the_results": {"notes": ["Optical vibrations at Γ in cm⁻¹, each with the element that has the largest share of its kinetic energy: 27 (76% Bi), 36 (48% Bi), 38 (54% Bi), 39 (65% Cu), 43 (58% Cu), 43 (54% Bi), 46 (80% Cu), 46 (54% Bi), 49 (59% Bi), 49 (54% Bi), 52 (79% Cu), 52 (68% Bi), 56 (74% Cu), 57 (87% Cu), 59 (60% Cu), 65 (81% Cu), 67 (85% Cu), 69 (88% Cu), 70 (78% Cu), 71 (61% Cu), 75 (56% Bi), 75 (77% Cu), 78 (64% Cu), 79 (67% Bi), 85 (65% Cu), 90 (44% Cu), 92 (70% Cu), 96 (70% Cu), 96 (76% Cu), 97 (62% Cu), 101 (72% Cu), 108 (90% Cu), 109 (69% Cu), 112 (74% Cu), 116 (91% Cu), 128 (70% Cu), 131 (72% Cu), 135 (65% Cu), 135 (76% Cu), 137 (69% Cu), 137 (74% Cu), 146 (59% Cu), 147 (58% Cu), 150 (87% Cu), 154 (77% Cu), 180 (66% S), 183 (75% S), 204 (88% S), 206 (83% S), 209 (75% S), 214 (78% S), 218 (83% S), 219 (79% S), 229 (72% S), 231 (65% S), 234 (71% S), 240 (73% S), 241 (83% S), 243 (85% S), 244 (66% S), 246 (84% S), 250 (82% S), 251 (70% S), 251 (92% S), 267 (84% S), 276 (91% S), 279 (87% S), 295 (93% S), 301 (92% S), 308 (82% S), 312 (86% S), 319 (82% S), 320 (90% S), 321 (86% S), 322 (84% S), 336 (95% S), 336 (94% S), 341 (77% S), 345 (78% S), 346 (77% S), 353 (77% S). In a polar crystal these are the transverse frequencies.", "Each element's frequency in cm⁻¹, if one of its atoms moved in every primitive cell, all in step, with the other atoms held, as a root mean square over sites and directions: Bi 81, Cu 141 and S 252. The root mean square of all the frequencies at Γ, with the three acoustic ones as zero, is 191 cm⁻¹."]}, "run_times": {"this_calculation": ["VASP, vdW-DF-cx forces in one displaced cell for Γ phonons, 42 runs (28 atoms, 90 k-points): 14 to 32 min each on 16 vCPUs, summing to 14 h."]}}